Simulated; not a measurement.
{"formula": "MnAu8Zn2", "space_group": "C2/m", "property": "magnetocrystalline anisotropy and orbital moments", "method": {"name": "r²SCAN with spin–orbit coupling, in the projected form, by second variation, summed by tetrahedra", "program": "dft", "known_error": "On 20 ferromagnetic metals in our tests, given their measured structures and orders, it had the measured easy direction for 16 and the anisotropy constant within a factor of two for 10, but another order can reverse its sign. r²SCAN has no unique form for spins that can tilt. On 60 random magnets with small cells, in the DFT code but with smearing, older PAW data and coarser k-meshes, the spin–orbit part in its multicollinear form, which we trust less, differed from the projected form's by a median of 21%, and had the other sign for 6. In the projected form, second variation came within 10% of self-consistent runs for 56 of the 58 of those that had both."}, "notes": ["The anisotropy field is 2K/M, the magnetic hardness is √(K/μ₀M²), and the bound on the energy product is for a coercivity as large as that field.", "With so heavy an element, second variation can be a third off a self-consistent result.", "The anisotropy is for 0 K, and includes the dipolar energy. We haven't tested the orbital moments against measurements.", "An element's sites are numbered as they come in the structure.", "The remaining notes are on the crystal's structure and ground state.", "r²SCAN can give a metal moments that are too large, or that the real one lacks, and can choose the wrong order."], "values": {"anisotropy_constant_MJ_per_m3": 0.27, "anisotropy_energy_meV_per_magnetic_atom": 0.31, "easy_axis": "b", "hard_axis": "[−0.82 0 1]", "direction_is_clear_of_the_k_point_error": true, "anisotropy_field_T": 2.4, "magnetic_hardness_parameter": 2.04, "bound_on_the_energy_product_kJ_per_m3": 16, "spin_magnetisation_T": 0.29, "orbital_moments_μB": {"spins along b": {"Au1": 0.005, "Au2": 0.007, "Au3": 0.008, "Au4": 0.011}, "spins along [0.34 0 1]": {"Au1": 0.003, "Au2": 0.008, "Au3": 0.008, "Au4": 0.012}}}, "structure": {"cell": {"a": 14.457, "b": 4.086, "c": 6.602, "beta": 109.47}, "sites": [["Mn", "2a", 0, 0, 0], ["Au", "4i", 0.1038, 0, 0.4569], ["Au", "4i", 0.1771, 0, 0.9205], ["Au", "4i", 0.3528, 0, 0.794], ["Au", "4i", 0.4595, 0, 0.2678], ["Zn", "4i", 0.2815, 0, 0.3458]], "relaxed_in": "r²SCAN", "starting_structure": "a calculated one from the Alexandria database"}, "ground_state": {"method": "r²SCAN", "program": "dft", "energy_above_hull_meV_per_atom": 9, "magnetic_order": "ferromagnetic"}, "notes_on_the_results": {"notes": ["Spin–orbit coupling is added to the collinear state by second variation. In r²SCAN the spin moments within atomic spheres are Mn 4.31, Au4 0.03 μB.", "The easiest direction is b. Spins along [0.34 0 1] cost 0.313 meV per magnetic atom more, and along [−0.82 0 1], the hardest, 0.710. The barrier between the first two is K = 0.273 MJ/m³, to within about 0.019 from the k-points and how they are summed.", "In meV per magnetic atom, the energy along [0.34 0 1] less that along b is made of +0.276 from spin–orbit coupling in second variation with smearing, +0.001 from removing the smearing and +0.037 from the dipolar fields between the atoms (without a sample's shape). Half the change in each element's spin–orbit energy is Mn −0.007, Au +0.269, Zn −0.006. That splits what two elements cause together equally between them, and would add up to the first part if second order were exact.", "Orbital moments are means over a site's atoms, projected on orthogonalised (Löwdin) atomic orbitals, in second variation, and positive where parallel to the atom's spin.", "The dipolar part is summed over the spin density of the run without spin–orbit coupling. It leaves out each atom's field on itself, taking an atom to be all the points that lie nearest to it.", "In its projected form, r²SCAN sees the spin density only along the direction that is being tested, so a tilt of the spins away from that direction has no exchange field.", "The finest k-mesh has 6,561 points. The directions' energies are summed on it by tetrahedra, which have no smearing but converge more slowly with the k-mesh. The density, the spin and orbital moments and the elements' shares have a Gaussian smearing of 0.1 eV. The PAW data and the cutoff, of 528 eV, are the defaults of the DFT code."]}, "run_times": {"this_property": ["r²SCAN single point (11 atoms, 243 k-points, spin-polarised): 29 s on 8 vCPUs (Intel Xeon).", "NumPy and SciPy, dipolar sum over the spin density: 5 s on 8 vCPUs (Intel Xeon).", "r²SCAN single point with force-theorem magnetic anisotropy, continued from the converged state, 2 runs (11 atoms, 243 k-points, spin-polarised): 5.3 min (1,944-point k-mesh for the non-self-consistent bands) and 14 min (6,561-point k-mesh for the non-self-consistent bands) on 8 vCPUs (Intel Xeon).", "Together these used 2.6 vCPU-hours."]}}